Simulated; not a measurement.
{"formula": "In2Ti2O7", "space_group": "C2/m", "property": "surface energy and band edges", "of": {"face": "(1 1 1)", "termination": "O, with O at 0.38 Å and In at 0.53 Å beneath it as cut"}, "method": {"name": "r²SCAN on a slab, with HSE06 for the band edges that are marked so", "program": "dft", "known_error": "In our tests on ten faces, ionisation energies were on average 0.4 eV off in HSE06 and 0.8 in r²SCAN, and up to 1.1 and 1.7 too low (MgO), and seven faces' affinities 0.3 and 0.4 eV off on average, and up to 0.9 and 1.2; the surface energy is untested."}, "notes": ["The band edges are the crystal's own, and leave out the face's states in the gap.", "The cut breaks 4.5 In–O (2.12 Å) and 4.5 Ti–O (1.88 Å) bonds per nm², for the two new faces together.", "The slab is bare and stoichiometric. A learned potential (PET-OMat) chose its cut and starting positions, from which r²SCAN relaxed it, with its middle held. A reconstruction may have been missed.", "The remaining notes are on the crystal's structure and ground state.", "In a wide-gap oxide of Ti, V, Nb, Ta, Mo or W, the gap in r²SCAN is typically 0 to 15% below the measured edge of absorption, by our tests."], "structure": {"cell": {"a": 6.493, "b": 9.064, "c": 5.208, "beta": 100.72}, "sites": [["In", "4g", 0, 0.3117, 0], ["Ti", "4i", 0.2501, 0, 0.3994], ["O", "2c", 0, 0, 0.5], ["O", "4i", 0.429, 0, 0.7271], ["O", "8j", 0.2322, 0.1699, 0.2062]], "relaxed_in": "r²SCAN", "starting_structure": "a calculated one, made by putting other elements into a structure from the Materials Project or the Crystallography Open Database and relaxing it with the learned potential PET-OMat", "slab": {"atoms": 55, "thickness_A": 17.0, "surface_cell": {"a": 5.58, "b": 8.03, "gamma": 81.2}}}, "values": {"surface_energy_J_per_m2": 1.11, "ionisation_energy_eV": 7.2, "electron_affinity_eV": 3.4, "ionisation_energy_hse06_eV": 7.89, "electron_affinity_hse06_eV": 3.03, "gap_at_face_eV": 3.45, "filled_surface_states_above_valence_top_eV": 0.18, "empty_surface_states_below_conduction_bottom_eV": 0.17, "tensile_surface_stress_averaged_over_directions_N_per_m": 0.5, "outer_atoms_move_out_from_slab_middle_A": {"O": -0.05}}, "ground_state": {"method": "r²SCAN", "program": "dft", "energy_above_hull_meV_per_atom": 33, "magnetic_order": "none"}, "run_times": {"this_property": ["The learned potential PET-OMat, first guess at the structure, which DFT may not use (11 atoms): 10 s on 4 vCPUs (AMD EPYC).", "The learned potential PET-OMat, screening and relaxations of candidate slabs, 3 runs (at most 128 atoms): from 41 s (1 face) to 6.5 min (14 faces) on 16 vCPUs, summing to 8.6 min.", "r²SCAN relaxation in a fixed cell, 2 runs (12 k-points, cell with vacuum): 15 s (22 atoms, 5 steps) and 28 s (33 atoms, 4 steps) on 4 vCPUs.", "r²SCAN relaxation in a fixed cell, 4 runs (cell with vacuum): from 16 s (33 atoms, 6 k-points, 7 steps) to 24 s (55 atoms, 12 k-points, 4 steps) on 16 vCPUs (AMD EPYC), summing to 76 s.", "r²SCAN single point, 8 runs: from 5 s (11 atoms, 80 k-points) to 58 s (33 atoms, 16 k-points, cell with vacuum) on 4 vCPUs, summing to 2.3 min.", "r²SCAN single point, 4 runs (cell with vacuum): from 13 s (33 atoms, 16 k-points) to 23 s (55 atoms, 16 k-points) on 16 vCPUs (AMD EPYC), summing to 68 s.", "r²SCAN single point with band energies, 3 runs (cell with vacuum): from 35 s (33 atoms, 16 k-points, bands at 38 k-points) to 45 s (55 atoms, 12 k-points, bands at 29 k-points) on 16 vCPUs (AMD EPYC), summing to 1.9 min.", "r²SCAN single point with band energies, 2 runs (11 atoms, bands at 1 k-point): 6 s (36 k-points) and 6 s (48 k-points) on 4 vCPUs (AMD EPYC).", "HSE06 single point with band energies (11 atoms, 36 k-points, bands at 5 k-points): 15 s on 16 vCPUs (AMD EPYC).", "HSE06 single point, 3 runs (cell with vacuum): from 3.3 min (22 atoms, 9 k-points) to 4.4 min (33 atoms, 6 k-points) on 16 vCPUs (AMD EPYC), summing to 11 min.", "Together these used 6.8 vCPU-hours.", "These runs were for 3 cuts of its faces together."]}}